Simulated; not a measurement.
{"formula": "Ca5V3O12F", "space_group": "P-1", "property": "effective masses", "method": {"name": "r²SCAN without spin–orbit coupling or phonons, as the bare bands' conductivity masses, averaged over each edge's carriers at 300 K", "program": "The DFT code and BoltzTraP2 26.3.1"}, "notes": ["A carrier's mass is the harmonic mean over directions.", "The distance to the next band is the least at one k-point, among the states within 0.1 eV of the edge.", "A density-of-states mass gives the effective density of states at 300 K, and can lie under the conductivity mass where a band isn't parabolic.", "Values are capped at 50 mₑ. A heavier mass is only rough, and the interpolation's noise can make it far too light.", "Coordinates of k are in the reciprocal axes of the conventional cell.", "The remaining notes are on the crystal's structure and ground state.", "In our tests on thirteen oxides of pentavalent V, the gap in r²SCAN was from 13% narrower than the measured one to 30% wider, and more often wider."], "caution": "Some of these results are doubtful; see the notes after them.", "values": {"electron_mass_mₑ": 22, "electron_masses_by_direction_mₑ": {"at 8° from a": 11, "at 6° from [01−1]": 33, "at 7° from [011]": "over 50"}, "electron_density_of_states_mass_mₑ": 21, "effective_density_of_conduction_states_at_300_K_per_cm3": 2.5e+21, "conduction_bottom_at": "near k = (0.43, 0.01, 0.29)", "distance_to_the_next_conduction_band_eV": 0.0, "hole_mass_mₑ": 12, "hole_masses_by_direction_mₑ": {"at 18° from a": 9.4, "at 23° from [011]": 11, "at 15° from c": 18}, "hole_density_of_states_mass_mₑ": 9.0, "effective_density_of_valence_states_at_300_K_per_cm3": 6.8e+20, "valence_top_at": "zone-boundary point k = (0.5, −0.5, 0)", "distance_to_the_next_valence_band_eV": 0.0}, "structure": {"cell": {"a": 6.992, "b": 9.619, "c": 9.676, "alpha": 119.82, "beta": 91.01, "gamma": 90.43}, "sites": [["Ca", "2i", 0.0029, 0.1609, 0.3061], ["Ca", "2i", 0.2393, 0.7348, 0.0028], ["Ca", "2i", 0.2502, 0.2591, 0.7564], ["Ca", "2i", 0.2613, 0.4971, 0.2436], ["Ca", "2i", 0.4981, 0.1613, 0.3474], ["V", "2i", 0.2386, 0.524, 0.6322], ["V", "2i", 0.2417, 0.8692, 0.3961], ["V", "2i", 0.2705, 0.1018, 0.9727], ["O", "2i", 0.0413, 0.6038, 0.7451], ["O", "2i", 0.0631, 0.1502, 0.9153], ["O", "2i", 0.0732, 0.7233, 0.2985], ["O", "2i", 0.2131, 0.9703, 0.5997], ["O", "2i", 0.2219, 0.3216, 0.5118], ["O", "2i", 0.2453, 0.9879, 0.3118], ["O", "2i", 0.2792, 0.1924, 0.176], ["O", "2i", 0.2749, 0.8955, 0.8746], ["O", "2i", 0.2748, 0.6247, 0.529], ["O", "2i", 0.4157, 0.5618, 0.7686], ["O", "2i", 0.4474, 0.1696, 0.9018], ["O", "2i", 0.452, 0.7714, 0.3664], ["F", "2i", 0.2462, 0.4919, 1.0016]], "relaxed_in": "r²SCAN", "starting_structure": "a measured one from the Crystallography Open Database"}, "ground_state": {"method": "r²SCAN", "program": "dft", "energy_above_hull_meV_per_atom": 0, "magnetic_order": "none"}, "notes_on_the_results": {"notes": ["The conduction band comes within 0.02 eV of its bottom at the zone-boundary point k = (0.5, −0.5, 0) too.", "Electrons, whose edge lies at a point near k = (0.43, 0.01, 0.29): 11.4 mₑ at 8° from a, 33.0 at 6° from [01−1] and 58 at 7° from [011], with a harmonic mean of 22.1. Their band comes within 0.02 eV of that edge at the zone-boundary point k = (0.5, −0.5, 0), where the gap counts as direct. Their density-of-states mass, with all bands and valleys, is 21.2 mₑ. At the edge's own wavevector, the next band lies 0.03 eV higher. Among the states within 0.1 eV of the edge, that vertical distance falls to zero."], "on_the_method": {"known_error": "We have no test on bands as narrow as its electrons' and holes', whose masses depend strongly on the functional, and whose real carriers often hop as small polarons."}}, "run_times": {"this_property": ["r²SCAN single point with band energies, 5 runs (42 atoms, 24 k-points): from 13 s (bands at 1 k-point) to 1.8 min (bands at 320 k-points) on 16 vCPUs (AMD EPYC), summing to 5.7 min.", "BoltzTraP2, band interpolation and Boltzmann transport (42 atoms, 23 bands, 324 irreducible k-points): 7 s on 4 vCPUs (AMD EPYC).", "Together these used 92 vCPU-minutes."]}}